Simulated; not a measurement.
{"formula": "DyHoCBr2", "space_group": "P3m1", "property": "band gap", "method": {"name": "HSE06, without phonons or spin–orbit coupling", "program": "our DFT code", "known_error": "In our tests on six semiconductors with 4f electrons in the core, HSE06's gap was narrower than the measured one, mostly an edge of absorption, by 0.35 eV on average and by up to 0.6."}, "notes": ["Real 4f levels can lie within the gap, and absorb light below it.", "The remaining notes are on the crystal's structure and ground state.", "Dy and Ho are calculated as trivalent, with their 4f electrons held in the core, so those moments and levels are left out. Their PAW files are pslibrary's, regenerated with an added f projector that was set by agreement with VASP.", "Dy is really divalent in salts such as its diiodide, but is held trivalent here. So this crystal may really lie above a mixture that holds Dy²⁺."], "structure": {"cell": {"a": 3.726, "c": 9.698}, "sites": [["Dy", "1a", 0, 0, 0], ["Ho", "1b", "1/3", "2/3", 0.2729], ["C", "1c", "2/3", "1/3", 0.1372], ["Br", "1a", 0, 0, 0.4693], ["Br", "1b", "1/3", "2/3", 0.8017]], "relaxed_in": "r²SCAN+rVV10", "starting_structure": "a calculated one from the Open Quantum Materials Database"}, "values": {"band_gap_eV": 1.47, "gap_type": "indirect", "valence_top_at": "Γ", "conduction_bottom_at": "M", "least_direct_gap_eV": 1.56, "least_direct_gap_at": "M"}, "ground_state": {"method": "r²SCAN+rVV10", "program": "our DFT code", "energy_above_hull_meV_per_atom": 0, "band_gap_eV": 1.05, "magnetic_order_without_4f_moments": "none"}, "run_times": {"this_property": ["Our DFT code, HSE06 single point with band energies (5 atoms, 144 k-points, bands at 4 k-points): 58 s on 16 vCPUs (Intel Xeon)."]}}